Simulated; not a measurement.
{"material": "amorphous Ga₀.₉Al₀.₁O₁.₅ on Si", "family": "amorphous insulators on silicon, germanium and other cubic channels", "design": {"channel": "Si", "host": "Ga", "guest": "Al", "share": 0.1, "nitrogen": 0}, "what": "one cell of amorphous Ga₀.₉Al₀.₁O₁.₅", "formula": "Al5Ga45O75", "method": "Quenched from the melt with the learned potential PET-MAD, which also gave the vibrations, and relaxed with its cell in r²SCAN (our DFT code). The gap with vibrations is from one snapshot, so its difference from the gap at rest is noisy. A gap is at Γ. It passes over one filled level for every 20 anions, and up to as many empty ones that are spread over fewer than ten atoms. The optical permittivity is from r²SCAN in VASP.", "check_against_measurements": {"summary": "This method failed its check, against internal photoemission from one group on 12 channels and photoemission from seven groups on silicon. Between channels, a change in the insulator's conduction edge over the channel's valence edge was 0.68 eV off (root mean square), where 0.5 was allowed and predicting no change gives 0.70. A change of insulator was 0.69 eV off for electrons, against 0.64, and 0.87 for holes, against 0.92. Without silica, both were about twice as far off as predicting no change. Against internal photoemission, the conduction edges of insulators other than silica lay 0.5 eV too low on silicon, on average, and 0.5 eV too high on germanium. Barriers for holes were 0.7 eV too high on average, and Al₂O₃'s and HfO₂'s on silicon 0.9 to 2.3 eV too high. Nine of the alloy channels weren't compared, SiGe among them. The channel's gap, which the barrier for electrons subtracts, is unchecked, as are the density, the permittivity and the bonds.", "properties": {}}, "caveats": ["By our own rule, a cell is partly crystallised if its cations' strongest Bragg peak is over half a perfect crystal's. Glassy ones have 0.15 to 0.4 of it, and some lie between.", "The hybrid's gaps of these glasses can miss those of real films by about 2 eV either way. Silica's is 9.9 eV against a measured 8.9 (Afanas'ev and Stesmans, 2000)."], "quench_ps": 14.4, "partly_crystallised": false, "density_g_cm3": 4.371, "optical_permittivity_zz": 3.059, "gap_ev": {"r2scan": 2.752, "hse06": 3.899, "dielectric_dependent_pbe0": 5.41, "dielectric_dependent_pbe0_with_vibrations": 5.25}, "cations": {"Al": {"anions_around": 4.8, "median_bond_angstrom": 1.86}, "Ga": {"anions_around": 4.267, "median_bond_angstrom": 1.875}}, "largest_force_left_ev_angstrom": 0.031, "structure_from_learned_potential": {"lattice_angstrom": [[11.936, 0.0, 0.0], [0.0, 11.936, 0.0], [0.0, 0.0, 11.936]], "sites_fractional": [["Ga", 0.7452, 0.832, 0.2399], ["O", 0.1148, 0.0654, 0.6483], ["O", 0.0088, 0.4762, 0.8399], ["O", 0.1453, 0.4067, 0.069], ["O", 0.6302, 0.5661, 0.4842], ["O", 0.0865, 0.6699, 0.314], ["O", 0.7363, 0.1226, 0.9611], ["Ga", 0.349, 0.1369, 0.1507], ["O", 0.575, 0.1068, 0.3691], ["O", 0.0324, 0.7, 0.5266], ["O", 0.2351, 0.5988, 0.4566], ["O", 0.7421, 0.9585, 0.5778], ["O", 0.0412, 0.2194, 0.1942], ["O", 0.002, 0.4632, 0.2859], ["Ga", 0.365, 0.8697, 0.1575], ["O", 0.9083, 0.1218, 0.6058], ["Ga", 0.0414, 0.1949, 0.5735], ["Ga", 0.5524, 0.2752, 0.1064], ["Ga", 0.12, 0.1535, 0.0711], ["Ga", 0.0206, 0.5718, 0.4192], ["O", 0.3632, 0.4274, 0.0148], ["Ga", 0.5513, 0.4356, 0.4699], ["Ga", 0.8593, 0.5448, 0.8063], ["Ga", 0.6896, 0.8277, 0.5329], ["Ga", 0.9715, 0.0138, 0.6927], ["Ga", 0.1801, 0.6848, 0.5736], ["Ga", 0.4307, 0.1021, 0.7196], ["O", 0.6225, 0.3626, 0.3462], ["O", 0.725, 0.2132, 0.507], ["Ga", 0.8596, 0.4214, 0.3292], ["Ga", 0.7264, 0.0776, 0.1089], ["Ga", 0.2035, 0.1766, 0.3768], ["O", 0.5644, 0.6019, 0.2626], ["O", 0.9677, 0.8626, 0.6915], ["Ga", 0.4072, 0.8277, 0.4954], ["Ga", 0.241, 0.44, 0.4742], ["Al", 0.9532, 0.1469, 0.3028], ["O", 0.3591, 0.1826, 0.4194], ["O", 0.6724, 0.9627, 0.1974], ["O", 0.9308, 0.6342, 0.0937], ["Ga", 0.3394, 0.2904, 0.9318], ["O", 0.7806, 0.4847, 0.2085], ["Ga", 0.5595, 0.6832, 0.3996], ["O", 0.9356, 0.6865, 0.8064], ["Ga", 0.8516, 0.5007, 0.0732], ["O", 0.079, 0.823, 0.1196], ["Al", 0.0643, 0.368, 0.9395], ["O", 0.5448, 0.7756, 0.5468], ["O", 0.405, 0.7108, 0.3942], ["O", 0.2267, 0.3361, 0.3497], ["Ga", 0.179, 0.7877, 0.0059], ["Ga", 0.0402, 0.3709, 0.1739], ["O", 0.7851, 0.7161, 0.5906], ["Ga", 0.2351, 0.3119, 0.7215], ["Al", 0.4593, 0.0871, 0.4752], ["O", 0.9404, 0.3853, 0.0459], ["O", 0.3633, 0.02, 0.6058], ["O", 0.6792, 0.7921, 0.3743], ["O", 0.2017, 0.3563, 0.8657], ["Ga", 0.2638, 0.6762, 0.3168], ["O", 0.9169, 0.5445, 0.651], ["O", 0.4984, 0.2281, 0.972], ["Ga", 0.6148, 0.4131, 0.7511], ["Ga", 0.6997, 0.2075, 0.3414], ["O", 0.3425, 0.2151, 0.7838], ["O", 0.849, 0.2726, 0.3138], ["O", 0.5885, 0.4238, 0.0919], ["O", 0.6654, 0.2012, 0.1789], ["Ga", 0.5389, 0.9773, 0.2803], ["Al", 0.6327, 0.2343, 0.6166], ["O", 0.2241, 0.1011, 0.2348], ["O", 0.1794, 0.6271, 0.9744], ["O", 0.5003, 0.6448, 0.01], ["O", 0.2618, 0.8198, 0.569], ["O", 0.268, 0.1846, 0.0297], ["Ga", 0.5528, 0.6973, 0.1373], ["O", 0.8603, 0.5299, 0.4382], ["O", 0.2581, 0.8393, 0.2725], ["Ga", 0.2207, 0.9755, 0.5784], ["O", 0.4261, 0.2634, 0.1988], ["Ga", 0.6112, 0.1569, 0.8769], ["O", 0.8265, 0.0763, 0.3545], ["O", 0.1494, 0.5959, 0.7019], ["Ga", 0.4974, 0.4992, 0.9811], ["O", 0.7302, 0.5082, 0.7184], ["O", 0.434, 0.0148, 0.1675], ["O", 0.7857, 0.5704, 0.9475], ["Ga", 0.9261, 0.1005, 0.9644], ["O", 0.4477, 0.951, 0.4114], ["Ga", 0.7689, 0.5617, 0.5662], ["O", 0.3089, 0.8559, 0.0223], ["O", 0.0606, 0.0183, 0.0332], ["Ga", 0.631, 0.4699, 0.2329], ["O", 0.4116, 0.441, 0.4116], ["O", 0.0819, 0.4573, 0.5066], ["Ga", 0.0013, 0.7177, 0.2001], ["O", 0.051, 0.193, 0.421], ["O", 0.5054, 0.4435, 0.8424], ["O", 0.5806, 0.3718, 0.6027], ["O", 0.66, 0.2577, 0.7625], ["O", 0.8771, 0.0585, 0.1122], ["O", 0.8949, 0.8344, 0.2195], ["O", 0.0776, 0.3058, 0.6737], ["O", 0.9345, 0.0125, 0.8393], ["Ga", 0.9316, 0.7194, 0.6424], ["Ga", 0.8157, 0.7146, 0.0173], ["O", 0.7055, 0.7326, 0.1242], ["Ga", 0.9623, 0.852, 0.855], ["Ga", 0.0927, 0.6361, 0.8437], ["O", 0.108, 0.7978, 0.8683], ["Al", 0.9779, 0.9422, 0.1381], ["O", 0.0258, 0.0066, 0.268], ["O", 0.8702, 0.8475, 0.9766], ["O", 0.5313, 0.0472, 0.8142], ["Ga", 0.2504, 0.5215, 0.0691], ["O", 0.4986, 0.8192, 0.2117], ["O", 0.2934, 0.6008, 0.1897], ["Ga", 0.7976, 0.0746, 0.5037], ["Ga", 0.3824, 0.3132, 0.3364], ["Ga", 0.0524, 0.4664, 0.6598], ["O", 0.031, 0.2191, 0.9504], ["O", 0.1944, 0.0202, 0.4356], ["Ga", 0.1679, 0.9602, 0.297], ["O", 0.2914, 0.3863, 0.6063], ["O", 0.5205, 0.1476, 0.596]]}, "structure_after_r2scan": {"lattice_angstrom": [[12.318, 0.044, 0.183], [0.044, 11.78, -0.183], [0.183, -0.183, 11.715]], "sites_fractional": [["Ga", 0.7505, 0.8389, 0.2451], ["O", 0.1059, 0.0599, 0.6452], ["O", 0.0401, 0.4842, 0.8517], ["O", 0.1546, 0.4131, 0.0803], ["O", 0.614, 0.5769, 0.4884], ["O", 0.0764, 0.6526, 0.3062], ["O", 0.7128, 0.1036, 0.9488], ["Ga", 0.3559, 0.1314, 0.1409], ["O", 0.5733, 0.1169, 0.3501], ["O", 0.0288, 0.698, 0.5203], ["O", 0.2321, 0.5923, 0.4516], ["O", 0.7598, 0.96, 0.5865], ["O", 0.0504, 0.219, 0.1989], ["O", 0.9896, 0.4497, 0.3007], ["Ga", 0.3691, 0.8641, 0.1519], ["O", 0.909, 0.1254, 0.6112], ["Ga", 0.0405, 0.1963, 0.5789], ["Ga", 0.554, 0.2698, 0.1033], ["Ga", 0.1375, 0.1456, 0.0808], ["Ga", 0.011, 0.5652, 0.4171], ["O", 0.3705, 0.4248, 0.0163], ["Ga", 0.5526, 0.4369, 0.4618], ["Ga", 0.8196, 0.58, 0.8099], ["Ga", 0.6852, 0.8409, 0.5391], ["Ga", 0.9653, 0.0086, 0.6916], ["Ga", 0.1716, 0.6832, 0.5699], ["Ga", 0.4212, 0.0896, 0.7082], ["O", 0.6505, 0.3739, 0.3478], ["O", 0.717, 0.2049, 0.5032], ["Ga", 0.8445, 0.4173, 0.3316], ["Ga", 0.7335, 0.078, 0.0957], ["Ga", 0.1968, 0.1699, 0.367], ["O", 0.5751, 0.6093, 0.2628], ["O", 0.9694, 0.8529, 0.7], ["Ga", 0.4078, 0.8513, 0.5134], ["Ga", 0.2165, 0.4356, 0.4753], ["Al", 0.9535, 0.1457, 0.3002], ["O", 0.3493, 0.1794, 0.4066], ["O", 0.6797, 0.9652, 0.1914], ["O", 0.9316, 0.6387, 0.0831], ["Ga", 0.3456, 0.2875, 0.9275], ["O", 0.7868, 0.4881, 0.2052], ["Ga", 0.5563, 0.6965, 0.4029], ["O", 0.8387, 0.7326, 0.8558], ["Ga", 0.862, 0.498, 0.0669], ["O", 0.0854, 0.8265, 0.1414], ["Al", 0.0832, 0.37, 0.9467], ["O", 0.5443, 0.7973, 0.5563], ["O", 0.4082, 0.7208, 0.4132], ["O", 0.221, 0.3362, 0.344], ["Ga", 0.1741, 0.7911, 0.0142], ["Ga", 0.0458, 0.3716, 0.1802], ["O", 0.7788, 0.7224, 0.5867], ["Ga", 0.2341, 0.3091, 0.7192], ["Al", 0.4608, 0.0984, 0.4477], ["O", 0.9583, 0.3854, 0.0492], ["O", 0.3531, 0.991, 0.6066], ["O", 0.6752, 0.8026, 0.3776], ["O", 0.2165, 0.3606, 0.8678], ["Ga", 0.2883, 0.6766, 0.3267], ["O", 0.9257, 0.5797, 0.6929], ["O", 0.4946, 0.2242, 0.9674], ["Ga", 0.6147, 0.4094, 0.7444], ["Ga", 0.7048, 0.2037, 0.3337], ["O", 0.3398, 0.2091, 0.7739], ["O", 0.8491, 0.2657, 0.3103], ["O", 0.5868, 0.4208, 0.0922], ["O", 0.672, 0.2064, 0.1699], ["Ga", 0.5423, 0.9742, 0.2659], ["Al", 0.6171, 0.2267, 0.6079], ["O", 0.2254, 0.0911, 0.2192], ["O", 0.2054, 0.631, 0.9846], ["O", 0.5107, 0.6454, 0.0069], ["O", 0.2464, 0.8163, 0.5613], ["O", 0.2763, 0.1814, 0.024], ["Ga", 0.5678, 0.6983, 0.133], ["O", 0.8515, 0.5224, 0.4537], ["O", 0.2661, 0.8317, 0.2719], ["Ga", 0.2095, 0.9701, 0.5687], ["O", 0.4283, 0.2579, 0.196], ["Ga", 0.5983, 0.1439, 0.8682], ["O", 0.8309, 0.069, 0.3532], ["O", 0.1563, 0.5978, 0.7011], ["Ga", 0.501, 0.4964, 0.9826], ["O", 0.7224, 0.5135, 0.7065], ["O", 0.4395, 0.0096, 0.1559], ["O", 0.7769, 0.5391, 0.951], ["Ga", 0.9595, 0.1026, 0.9691], ["O", 0.4532, 0.9553, 0.4025], ["Ga", 0.7452, 0.5712, 0.5589], ["O", 0.2979, 0.8666, 0.0226], ["O", 0.07, 0.0131, 0.0347], ["Ga", 0.6401, 0.474, 0.2271], ["O", 0.4239, 0.4411, 0.3975], ["O", 0.069, 0.463, 0.5211], ["Ga", 0.9951, 0.7159, 0.2039], ["O", 0.0507, 0.1934, 0.4233], ["O", 0.5069, 0.4446, 0.8378], ["O", 0.576, 0.3695, 0.5948], ["O", 0.6468, 0.2494, 0.7539], ["O", 0.8823, 0.0762, 0.1091], ["O", 0.8959, 0.8351, 0.2372], ["O", 0.0777, 0.3084, 0.6832], ["O", 0.9346, 0.0125, 0.8438], ["Ga", 0.9218, 0.7257, 0.6266], ["Ga", 0.8243, 0.7289, 0.0156], ["O", 0.7137, 0.7388, 0.1225], ["Ga", 0.9506, 0.8501, 0.8664], ["Ga", 0.1225, 0.6182, 0.8569], ["O", 0.084, 0.7722, 0.8861], ["Al", 0.9722, 0.9397, 0.1354], ["O", 0.0256, 0.0085, 0.2645], ["O", 0.8992, 0.8669, 0.0178], ["O", 0.5216, 0.0361, 0.7972], ["Ga", 0.2634, 0.5205, 0.0796], ["O", 0.5001, 0.8184, 0.207], ["O", 0.3174, 0.5951, 0.1992], ["Ga", 0.8053, 0.0778, 0.5058], ["Ga", 0.3726, 0.3161, 0.3322], ["Ga", 0.0476, 0.4752, 0.6812], ["O", 0.0585, 0.2181, 0.9526], ["O", 0.191, 0.0148, 0.4233], ["Ga", 0.1609, 0.9451, 0.2813], ["O", 0.2828, 0.3675, 0.5895], ["O", 0.5047, 0.1439, 0.5819]]}, "run_times": ["r²SCAN and HSE06 on the channel's crystal in our DFT code (8 atoms): 26 s on 16 vCPUs (Intel Xeon).", "melt, quench and vibrations of the glass with PET-MAD, 6 runs (125 atoms): 2,692 to 2,818 s each on 4 vCPUs (AMD EPYC).", "r²SCAN relaxation of the glass in our DFT code, 6 runs (125 atoms): 127 to 565 s each on 16 vCPUs (AMD EPYC, Intel Xeon).", "levels of the glass in our DFT code, once with HSE06 and twice with dielectric-dependent PBE0, 6 runs (125 atoms): 370 to 1,237 s each on 16 vCPUs (AMD EPYC, Intel Xeon).", "melt and quench of the insulator on the channel with PET-MAD, 10 runs (239 atoms): 941 to 1,585 s each on 16 vCPUs (AMD EPYC).", "r²SCAN relaxation of the stack in our DFT code, 10 runs (239 atoms): 124 to 286 s each on 16 vCPUs (AMD EPYC, Intel Xeon)."]}